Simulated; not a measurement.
{"material": "amorphous Al₅₈Si₂₉B₁₃ oxide", "family": "silicate glasses and oxynitrides", "design": {"base": "Al", "second": "B", "second_percent": 13, "third": "Si", "third_percent": 29, "fourth": null, "fourth_percent": 0, "nitrogen": 0}, "nominal_atomic_percent": {"Al": 21.93, "B": 4.91, "O": 62.19, "Si": 10.96}, "method": "One cell of this glass, which learned potentials quenched from the melt and DFT then relaxed. One cell's values scatter about the glass's. Springs kept the hot anions from pairing. So fast a quench leaves more disorder than a real glass has, and the composition may really crystallise or unmix. VASP then calculated the cells in r²SCAN+rVV10 at one k-point, without spin. A cell counts as relaxed if no force is over 0.15 eV/Å. A learned potential proposes how the ions follow a strain or a field, and directions in which it slides are pinned. That can leave one cell's modulus a fifth too high. The moduli are Voigt's averages, an upper bound. Neighbours are counted within 1.32 times the cation's usual distance to its three nearest anions, and their means are over the cations. The mean bond length averages each kind of bond's median. The formation energy is from the elements' crystals and molecules, whose runs had their own cutoff and k-meshes, with no correction. The electrons' responses are plain r²SCAN's. The spectrum is of independent electrons on a finer mesh, with the empty bands raised by HSE06's shift. Tauc's line is fitted where α is 30,000 to 200,000 per cm, and no gap is given where it ends well below the cells' lowest transitions. The index is at 633 nm, from ε∞ in a finite field, with that spectrum's dispersion.", "check_against_measurements": {"summary": "Against measurements on dense films and bulk glasses of oxides and oxynitrides, this method's mean error, and its root-mean-square error in a change, were: density 1% low and 5% (45 cases); Young's modulus 18% low and 21% (29 cases); index 1% high and 3% (34 cases); dielectric constant κ 3% low and 37% (76 cases); Tauc gap 13% low and 23% (31 cases, and 1 with no value). Over amorphous materials of all sorts, they were 1% high and 2% for 50 bond lengths, and 1% high and 13% for 53 coordination numbers. No formation energy or thermal conductivity was compared.", "properties": {"density": {"bar": "met", "least_change_taken_as_resolved": "12%"}, "Young's modulus": {"bar": "missed, with an error in a change of 21% (23% among films), against a bar of 11% and 64% for predicting no change", "least_change_taken_as_resolved": "26%"}, "refractive index": {"bar": "missed, with an error in a change of 4.1% among films, against a bar of 3.5% and 19% for predicting no change", "least_change_taken_as_resolved": "7%"}, "dielectric constant κ": {"bar": "missed, with an error in a change of 37% (45% among films), against a bar of 15% and 90% for predicting no change", "least_change_taken_as_resolved": "57%"}, "Tauc gap": {"bar": "missed, with an error in a change of 23%, against a bar of 9% and 39% for predicting no change", "least_change_taken_as_resolved": "26%"}, "mean bond length": {"bar": "missed, with an error in a change of 2.7% among films, against a bar of 2% and 22% for predicting no change", "least_change_taken_as_resolved": "4%"}, "mean coordination number": {"bar": "missed, with an error in a change of 13% (15% among films), against a bar of 10% and 69% for predicting no change", "least_change_taken_as_resolved": "17%"}}}, "atoms_in_the_cell": {"Al": 23, "B": 5, "O": 64, "Si": 11}, "density_g_per_cm3": 2.794, "youngs_modulus_gpa": 99.331, "mean_coordination": 4.128, "mean_bond_length_angstrom": 1.717, "formation_energy_ev_per_atom": -3.024, "static_dielectric_constant": 6.921, "refractive_index": 1.604, "tauc_gap_ev": 6.238, "bulk_modulus_gpa": 74.862, "shear_modulus_gpa": 38.836, "electronic_dielectric_constant": 2.539, "hse06_gap_between_levels_at_gamma_ev": 5.915, "failures": [], "structure_from_the_learned_potential": {"cubic_cell_side_angstrom": 10.623, "positions_angstrom": {"Al": [[6.071, 3.464, 1.601], [5.375, 5.947, 2.579], [8.936, 10.309, 6.932], [8.424, 2.035, 2.932], [0.616, 4.666, 6.115], [2.568, 6.288, 3.572], [5.971, 8.979, 3.109], [3.476, 2.51, 9.544], [1.767, 8.98, 4.222], [6.094, 3.45, 4.615], [0.478, 3.747, 3.037], [3.588, 8.233, 1.449], [8.188, 4.525, 6.914], [1.612, 6.088, 8.358], [5.273, 10.576, 0.312], [7.354, 4.822, 9.917], [0.763, 7.33, 10.428], [0.677, 9.306, 8.318], [5.393, 3.962, 8.142], [9.131, 2.415, 5.46], [2.949, 2.432, 4.627], [8.8, 9.958, 1.995], [7.766, 6.717, 1.685]], "B": [[7.828, 10.411, 4.574], [6.11, 2.067, 10.263], [2.442, 3.686, 7.21], [4.788, 9.065, 8.493], [7.515, 0.026, 9.098]], "O": [[7.198, 4.089, 8.248], [7.648, 9.26, 9.197], [10.531, 3.985, 1.463], [1.51, 10.241, 7.151], [6.483, 7.352, 2.738], [8.145, 1.121, 4.491], [6.921, 3.144, 0.085], [9.51, 7.311, 4.973], [3.933, 7.115, 2.83], [4.516, 9.87, 9.562], [2.891, 3.421, 0.306], [7.586, 6.7, 10.413], [5.679, 5.216, 4.214], [0.294, 2.668, 9.924], [5.475, 5.203, 9.514], [4.108, 7.004, 0.306], [7.891, 9.725, 5.7], [5.262, 7.787, 8.709], [0.364, 9.74, 4.846], [9.358, 6.505, 2.468], [8.492, 6.258, 7.095], [1.994, 1.06, 4.996], [7.992, 8.678, 1.101], [1.142, 7.366, 3.61], [4.625, 9.49, 7.196], [6.906, 2.934, 3.036], [2.206, 3.01, 3.028], [8.055, 0.654, 8.07], [8.699, 0.996, 1.632], [5.221, 1.699, 0.798], [5.274, 4.633, 6.534], [7.57, 9.796, 3.337], [2.106, 5.277, 2.207], [2.447, 9.607, 2.708], [0.854, 5.57, 10.058], [3.329, 6.048, 8.489], [0.477, 6.386, 6.813], [4.996, 9.436, 1.633], [1.252, 0.608, 0.926], [1.423, 4.403, 7.765], [9.811, 8.721, 7.315], [6.756, 0.658, 10.078], [9.092, 4.631, 9.983], [5.25, 2.427, 9.171], [9.779, 3.782, 6.461], [0.062, 10.578, 9.363], [1.807, 8.422, 0.771], [6.741, 5.198, 1.582], [9.844, 7.984, 10.081], [9.834, 2.757, 3.8], [7.564, 3.41, 5.617], [2.395, 1.225, 9.335], [1.425, 7.814, 8.849], [4.522, 4.274, 2.103], [10.42, 9.391, 2.163], [5.21, 9.482, 4.554], [2.093, 3.47, 5.878], [3.211, 5.623, 5.029], [2.939, 8.48, 5.349], [0.308, 5.118, 4.281], [5.158, 7.233, 5.897], [10.057, 1.012, 6.277], [4.632, 2.553, 4.661], [3.527, 3.329, 7.916]], "Si": [[0.94, 1.162, 10.007], [1.233, 9.785, 1.616], [8.273, 8.162, 10.197], [4.518, 6.549, 9.439], [0.898, 0.272, 5.84], [10.503, 4.158, 10.494], [9.665, 7.215, 6.59], [10.285, 6.62, 3.755], [4.478, 8.719, 5.764], [4.76, 5.74, 5.506], [2.946, 3.953, 1.796]]}}, "structure_relaxed_by_dft": {"cubic_cell_side_angstrom": 10.606, "positions_angstrom": {"Al": [[6.062, 3.454, 1.597], [5.364, 5.939, 2.569], [8.92, 10.296, 6.932], [8.417, 2.036, 2.926], [0.627, 4.668, 6.093], [2.557, 6.271, 3.563], [5.962, 8.963, 3.118], [3.474, 2.486, 9.522], [1.762, 8.964, 4.218], [6.089, 3.445, 4.609], [0.478, 3.737, 3.028], [3.584, 8.221, 1.454], [8.184, 4.519, 6.912], [1.617, 6.088, 8.337], [5.27, 10.567, 0.344], [7.338, 4.818, 9.904], [0.76, 7.317, 10.417], [0.682, 9.293, 8.307], [5.387, 3.944, 8.128], [9.116, 2.413, 5.458], [2.949, 2.416, 4.608], [8.779, 9.938, 1.989], [7.747, 6.714, 1.674]], "B": [[7.813, 10.393, 4.576], [6.118, 2.062, 10.248], [2.444, 3.67, 7.192], [4.783, 9.055, 8.501], [7.508, 0.037, 9.086]], "O": [[7.189, 4.076, 8.237], [7.646, 9.252, 9.166], [10.507, 3.962, 1.456], [1.504, 10.229, 7.138], [6.474, 7.338, 2.743], [8.129, 1.126, 4.489], [6.929, 3.142, 0.087], [9.487, 7.297, 4.96], [3.923, 7.1, 2.833], [4.514, 9.855, 9.579], [2.885, 3.409, 0.291], [7.554, 6.688, 10.377], [5.661, 5.205, 4.204], [0.284, 2.665, 9.888], [5.464, 5.183, 9.503], [4.113, 6.983, 0.319], [7.869, 9.709, 5.706], [5.272, 7.776, 8.711], [0.352, 9.721, 4.831], [9.345, 6.496, 2.447], [8.48, 6.249, 7.096], [1.985, 1.051, 4.968], [7.964, 8.662, 1.091], [1.141, 7.357, 3.601], [4.61, 9.482, 7.204], [6.902, 2.935, 3.034], [2.205, 3.003, 3.015], [8.041, 0.678, 8.059], [8.692, 0.993, 1.63], [5.224, 1.707, 0.82], [5.258, 4.618, 6.525], [7.56, 9.776, 3.335], [2.094, 5.27, 2.193], [2.444, 9.59, 2.704], [0.86, 5.558, 10.042], [3.333, 6.056, 8.459], [0.484, 6.387, 6.793], [4.99, 9.422, 1.649], [1.241, 0.616, 0.929], [1.434, 4.407, 7.741], [9.8, 8.713, 7.304], [6.751, 0.653, 10.079], [9.079, 4.64, 9.953], [5.248, 2.41, 9.16], [9.772, 3.783, 6.451], [0.045, 10.553, 9.352], [1.812, 8.412, 0.765], [6.732, 5.193, 1.57], [9.823, 7.961, 10.071], [9.826, 2.75, 3.801], [7.556, 3.416, 5.61], [2.384, 1.207, 9.316], [1.421, 7.803, 8.839], [4.516, 4.273, 2.086], [10.395, 9.363, 2.154], [5.206, 9.472, 4.563], [2.091, 3.452, 5.856], [3.191, 5.614, 5.027], [2.926, 8.471, 5.354], [0.315, 5.113, 4.267], [5.146, 7.222, 5.902], [10.039, 1.015, 6.27], [4.63, 2.545, 4.64], [3.527, 3.308, 7.901]], "Si": [[0.927, 1.159, 9.988], [1.226, 9.77, 1.614], [8.251, 8.145, 10.168], [4.518, 6.536, 9.429], [0.892, 0.272, 5.825], [10.485, 4.155, 10.47], [9.648, 7.211, 6.578], [10.267, 6.613, 3.739], [4.466, 8.71, 5.77], [4.746, 5.73, 5.501], [2.94, 3.946, 1.782]]}}, "run_times": ["melt and quench on the learned potential PET-MAD-S 1.6 (with VASP's single points, to correct its pressure), 6 runs (98 to 103 atoms): 5,914 to 6,468 s each on 4 vCPUs (AMD EPYC).", "r²SCAN+rVV10 relaxation in VASP, 6 runs (98 to 103 atoms): 187 to 350 s each on 16 vCPUs (AMD EPYC, Intel Xeon).", "r²SCAN response to a field in VASP, 4 runs (98 to 103 atoms): 509 to 1,996 s each on 16 vCPUs (AMD EPYC, Intel Xeon).", "r²SCAN response to a field in VASP (again, by damped steps, as the Born charges had missed their sum rule) (98 atoms): 1,725 s on 16 vCPUs (AMD EPYC).", "r²SCAN+rVV10 force constants in VASP, 4 runs (98 to 103 atoms): 390 to 601 s each on 16 vCPUs (AMD EPYC, Intel Xeon).", "r²SCAN+rVV10 elastic constants in VASP, 5 runs (98 to 103 atoms): 752 to 2,762 s each on 16 vCPUs (AMD EPYC, Intel Xeon).", "HSE06 levels in VASP, 4 runs (98 to 103 atoms): 95 to 127 s each on 16 vCPUs (AMD EPYC, Intel Xeon).", "r²SCAN optical spectrum in VASP, 4 runs (98 to 103 atoms): 348 to 557 s each on 16 vCPUs (AMD EPYC, Intel Xeon).", "r²SCAN+rVV10 elastic constants in VASP, with no result: 677 s on 16 vCPUs (AMD EPYC)."]}